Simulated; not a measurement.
{"formula": "SrTeO4", "space_group": "Pbcn", "property": "infrared spectrum", "method": {"name": "r²SCAN, from the harmonic vibrations at Γ and the Born charges", "program": "dft", "known_error": "In our tests of r²SCAN on 200 measured infrared and Raman lines of 41 crystals, half of the frequencies were within 1.6% and nine in ten within 7%, soft ones worst, but no intensity was compared with a measurement."}, "notes": ["By symmetry, the optical modes are 8Ag + 10B1g + 8B2g + 10B3g, seen in Raman spectra alone; 9B1u + 7B2u + 9B3u, seen in infrared spectra alone; and 8Au, seen in neither.", "The lines are at their harmonic, transverse frequencies. Stability away from Γ wasn't calculated. Only some are described one by one, mostly the strongest. Intensities are areas, averaged over directions and for a mole of the formula as it's written. A relative one has the largest as 100, and is null where symmetry forbids the line. Brackets give the direction of the field that is absorbed. Only the main shares of the kinetic energy are given. A line with no motion named may still stretch bonds.", "The values leave out spin–orbit coupling.", "The remaining notes are on the crystal's structure and ground state.", "The gap in r²SCAN is typically 20 to 30% too narrow, by our tests."], "caution": "Some of these results are doubtful; see the notes after them.", "structure": {"cell": {"a": 5.601, "b": 13.148, "c": 5.03}, "sites": [["Sr", "4c", 0, 0.1663, 0.25], ["Te", "4c", 0, 0.4302, 0.25], ["O", "8d", 0.1874, 0.4577, 0.5724], ["O", "8d", 0.2143, 0.3332, 0.1316]], "relaxed_in": "r²SCAN", "starting_structure": "a measured one from the Crystallography Open Database"}, "values": {"infrared_active_lines": 25, "strongest_line_cm-1": 348, "its_intensity_km_per_mol": 411, "total_intensity_km_per_mol": 3259, "highest_polar_longitudinal_frequency_cm-1": 792, "lines": [{"frequency_cm-1": 45, "symmetry": "B1g", "relative_intensity": null, "raman_active": true, "kinetic_energy": "Sr 63%, O 25%"}, {"frequency_cm-1": 257, "symmetry": "B1u (∥ c)", "relative_intensity": 65, "raman_active": false, "kinetic_energy": "O 71%, Sr 16%"}, {"frequency_cm-1": 348, "symmetry": "B1u (∥ c)", "relative_intensity": 100, "raman_active": false, "kinetic_energy": "O 84%"}, {"frequency_cm-1": 433, "symmetry": "B2u (∥ b)", "relative_intensity": 52, "raman_active": false, "kinetic_energy": "O 95%"}, {"frequency_cm-1": 510, "symmetry": "B1u (∥ c)", "relative_intensity": 53, "raman_active": false, "kinetic_energy": "O 97%", "motion": "stretches Te–O"}, {"frequency_cm-1": 576, "symmetry": "B3u (∥ a)", "relative_intensity": 63, "raman_active": false, "kinetic_energy": "O 80%, Te 20%", "motion": "stretches Te–O"}, {"frequency_cm-1": 577, "symmetry": "B1u (∥ c)", "relative_intensity": 61, "raman_active": false, "kinetic_energy": "O 80%, Te 20%", "motion": "stretches Te–O"}, {"frequency_cm-1": 636, "symmetry": "B2u (∥ b)", "relative_intensity": 51, "raman_active": false, "kinetic_energy": "O 95%", "motion": "stretches Te–O"}, {"frequency_cm-1": 716, "symmetry": "B3u (∥ a)", "relative_intensity": 84, "raman_active": false, "kinetic_energy": "O 89%", "motion": "stretches Te–O"}, {"frequency_cm-1": 789, "symmetry": "Au", "relative_intensity": null, "raman_active": false, "kinetic_energy": "O 89%", "motion": "stretches Te–O"}], "all_absorbing_lines_cm-1": [54, 55, 95, 112, 131, 140, 166, 225, 231, 236, 257, 258, 347, 348, 378, 433, 510, 511, 550, 576, 577, 636, 716, 728, 753], "their_relative_intensities": [0, 0, 16, 6, 12, 0, 32, 1, 7, 14, 65, 1, 13, 100, 38, 52, 53, 5, 43, 63, 61, 51, 84, 25, 49]}, "ground_state": {"method": "r²SCAN", "program": "dft", "energy_above_hull_meV_per_atom": 0, "magnetic_order": "none"}, "notes_on_the_results": {"notes": ["The second strongest line, at 716 cm⁻¹, is 84% as strong as the strongest, so a small error could make them change places.", "The Born charges, as means over directions and each element's atoms, are 2.60 for Sr, 4.53 for Te and −1.78 for O."]}, "run_times": {"this_property": ["r²SCAN DFPT Γ-point phonons, permittivity and Born charges with their ground state (24 atoms, 24 k-points, 6×6×6 k-mesh for the field's response in a reduced basis): 6.2 min on 16 vCPUs (AMD EPYC)."]}}